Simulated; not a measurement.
{"formula": "Sr2BiNbO6", "space_group": "Pn-3", "property": "refractive index and optical absorption", "method": {"name": "r²SCAN by independent particles, moved to HSE06's gap, without excitons, local fields, phonons or spin–orbit coupling", "program": "dft", "known_error": "In our tests on 54 crystals with direct gaps over 1.2 eV, it missed the refractive index measured below the gap by 3% on average, while Abbe numbers were about a quarter too high, and absorption near the edge was often only half the measured."}, "notes": ["If p, d or f levels of Bi form a band edge, spin–orbit coupling mixes them, which can brighten a weak or forbidden transition, though not one that parity forbids.", "The onsets share the error of HSE06's gap. In our tests on 25 oxides of early transition metals to which it gave 2 to 4 eV, HSE06 missed the measured gap, mostly an edge of absorption, by 0.4 eV on average, and was usually too wide.", "The remaining notes are on the crystal's structure and ground state.", "With spin–orbit coupling a gap in r²SCAN is usually too narrow, so it needn't be nearer the real one than the gap without."], "caution": "Some of these results are doubtful; see the notes after them.", "structure": {"origin_choice": 2, "cell": {"a": 8.419}, "sites": [["Sr", "2a", 0.25, 0.25, 0.25], ["Sr", "6d", 0.25, 0.75, 0.75], ["Bi", "4b", 0, 0, 0], ["Nb", "4c", 0.5, 0.5, 0.5], ["O", "24h", 0.0364, 0.5449, 0.7703]], "relaxed_in": "r²SCAN", "starting_structure": "a calculated one from the Materials Project"}, "values": {"refractive_index_at_long_wavelengths": 2.23, "electronic_permittivity": 4.96, "refractive_index_at_589_nm": 2.33, "abbe_number": 15, "onset_of_direct_absorption_at_1_per_μm_eV": 3.26, "onset_above_band_gap_eV": 0.06, "onset_of_direct_absorption_at_10_per_μm_eV": 3.56, "direct_absorption_at_589_nm_per_μm": 0, "efficiency_of_an_ideal_solar_cell_0.5_μm_thick_by_direct_absorption_percent": 2.5}, "ground_state": {"method": "r²SCAN", "program": "dft", "energy_above_hull_meV_per_atom": 78, "magnetic_order": "none"}, "notes_on_the_results": {"notes": ["Every transition is moved up by 0.72 eV, which makes the least direct gap 3.20 eV, as in HSE06. That is also its band gap.", "The transition across r²SCAN's least direct gap, at R, is weak: its Kane energy 2|p|²/m is 0.53 eV, as a mean over polarisations. That is summed over the 4 transitions within about 0.03 eV of the lowest. The first transition at that point whose mean Kane energy is 1 eV or more lies 0.06 eV higher.", "Up to 10 eV, the mean ε₂, smoothed by 0.1 eV, has peaks of 3.0 at 3.9 eV, 8.7 at 5.9 eV and 6.8 at 6.8 eV.", "Spin–orbit coupling, which is left out, narrows the least direct gap by 0.57 eV, and may move the onsets by as much. The Abbe number would be lower, with the edge so near to blue light. A solar cell's efficiency could be far from this one.", "The remaining notes are on the crystal's structure and ground state.", "The ground state's band edges weren't searched for again with spin–orbit coupling, so its gap with that may be too wide.", "Without spin–orbit coupling, a wide gap in r²SCAN of an oxide of Bi is typically within about 10% of the measured edge of absorption."]}, "run_times": {"this_property": ["HSE06 single point with band energies (40 atoms, 3×3×3 k-mesh, bands at 3 k-points): 67 s on 32 vCPUs (Intel Xeon).", "r²SCAN single point with independent-particle optics (40 atoms, 32 k-points, 353 bands, k·p interpolation between the k-points): 2.9 min on 4 vCPUs (Intel Xeon).", "r²SCAN single point with independent-particle optics (40 atoms, 32 k-points, 1 k-point for the optics, 118 empty bands): 55 s on 4 vCPUs (Intel Xeon).", "Together these used 51 vCPU-minutes."]}}